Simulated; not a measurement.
{"formula": "C6H12CuN4OS2", "space_group": "Cc", "property": "refractive index and optical absorption", "method": {"name": "r²SCAN+rVV10 by independent particles, moved to HSE06's gap, without excitons, local fields, phonons or spin–orbit coupling", "program": "dft", "known_error": "We have no test on magnets, and in our tests on 54 other crystals with direct gaps over 1.2 eV, it missed the refractive index measured below the gap by 3% on average."}, "notes": ["In a magnet one shift for all transitions is crude, and those within an ion's own shell, which colour many such crystals, are missing. Local fields, which are strong in a molecule or a molecular ion, would lower the index most along its bonds, and can halve the birefringence, though they hardly changed a carbonate's.", "The onsets share the error of HSE06's gap. In our tests on nine magnetic oxides of copper, HSE06's gap was always wider than the measured one, by 1.4 eV on average.", "Coordinates of k are in the reciprocal axes of the conventional cell.", "The remaining notes are on the crystal's structure and ground state.", "r²SCAN binds monovalent Cu in oxides too weakly against divalent Cu and the metal, by about 0.1 eV for each Cu atom in our test against measurement. So it makes Cu₂O unstable against CuO and Cu, though the real one is stable.", "Without a U, the gap in r²SCAN+rVV10 of a compound with moments on an open d shell can be several times too narrow.", "r²SCAN+rVV10 can choose the wrong magnetic order, or give one to a crystal that really has none."], "caution": "The crystal's structure or ground state is in some doubt; see the notes after the results.", "structure": {"cell": {"a": 7.201, "b": 14.312, "c": 10.845, "beta": 95.77}, "sites": [["Cu", "4a", -0.0054, 0.1564, -0.0015], ["C", "4a", 0.0531, 0.2199, 0.2728], ["C", "4a", 0.0697, 0.0162, 0.8168], ["C", "4a", 0.0658, 0.2771, 0.799], ["C", "4a", 0.093, 0.1801, 0.7479], ["C", "4a", 0.2168, 0.4871, 0.5853], ["C", "4a", 0.2532, 0.0072, 0.8968], ["O", "4a", 0.2256, 0.041, 0.0172], ["N", "4a", 0.03, 0.199, 0.1677], ["N", "4a", 0.1144, 0.2713, 0.9345], ["N", "4a", 0.3133, 0.4387, 0.5326], ["N", "4a", 0.4952, 0.3877, 0.3211], ["H", "4a", 0.0434, 0.175, 0.6494], ["H", "4a", 0.0869, -0.0038, 0.7212], ["H", "4a", 0.0749, 0.3291, 0.9806], ["H", "4a", 0.152, 0.3282, 0.7558], ["H", "4a", 0.2415, 0.1629, 0.758], ["H", "4a", 0.2563, 0.2657, 0.9528], ["H", "4a", 0.2925, 0.0668, 0.4007], ["H", "4a", 0.3356, 0.0247, 0.073], ["H", "4a", 0.3653, 0.0465, 0.8593], ["H", "4a", 0.3569, 0.3898, 0.2881], ["H", "4a", 0.4199, 0.2015, 0.282], ["H", "4a", 0.4668, 0.4698, 0.8518], ["S", "4a", 0.0839, 0.4445, 0.1585], ["S", "4a", 0.0893, 0.2507, 0.4172]], "relaxed_in": "r²SCAN+rVV10", "starting_structure": "a measured one from the Crystallography Open Database"}, "values": {"refractive_index_at_long_wavelengths": 1.7, "electronic_permittivity": 2.91, "refractive_index_at_589_nm": 1.74, "refractive_index_at_589_nm_by_polarisation": {"at 17° from a": 1.67, "along b": 1.68, "at 11° from c": 1.85}, "birefringence_at_long_wavelengths": 0.168, "birefringence_at_589_nm": 0.187, "abbe_number": 31, "onset_of_direct_absorption_at_1_per_μm_eV": 3.64, "onset_above_band_gap_eV": 0.01, "onset_of_direct_absorption_at_10_per_μm_eV": 6.06, "direct_absorption_at_589_nm_per_μm": 0, "efficiency_of_an_ideal_solar_cell_0.5_μm_thick_by_direct_absorption_percent": 0.7}, "ground_state": {"method": "r²SCAN+rVV10", "program": "dft", "energy_above_hull_meV_per_atom": 201, "magnetic_order": "ferromagnetic", "kind_of_order_is_decided_in_this_method": false}, "notes_on_the_results": {"notes": ["Every transition is moved up by 1.71 eV, which makes the least direct gap 3.64 eV, as in HSE06. That is also its band gap, to within 0.02 eV.", "The transition across r²SCAN+rVV10's least direct gap, at the zone-boundary point k = (0, 1, 0), is weak: its Kane energy 2|p|²/m is 0.05 eV, as a mean over polarisations. That is summed over the 2 transitions within about 0.03 eV of the lowest. The first transition at that point whose mean Kane energy is 1 eV or more lies 2.86 eV higher.", "The polarisations' onsets lie close together: their spread, from where one reaches 1 per μm to where all do, is 0.01 eV.", "Up to 11 eV, the mean ε₂, smoothed by 0.1 eV, has peaks of 0.81 at 6.1 eV and 5.0 at 7.6 eV.", "The remaining notes are on the crystal's structure and ground state.", "Its volume ends 5% smaller than in the measured structure from which it began. The calculation leaves out thermal and zero-point expansion.", "The magnetic order is undecided, since the lowest states are too close to rank with confidence."]}, "run_times": {"this_property": ["HSE06 single point with band energies (52 atoms, 18 k-points, bands at 6 k-points, spin-polarised): 80 s on 16 vCPUs (AMD EPYC).", "r²SCAN+rVV10 single point with independent-particle optics (52 atoms, 75 k-points, 225 bands, k·p interpolation between the k-points, spin-polarised): 1.9 min on 16 vCPUs (AMD EPYC).", "r²SCAN+rVV10 single point with independent-particle optics (52 atoms, 75 k-points, 1 k-point for the optics, 69 empty bands, spin-polarised): 87 s on 16 vCPUs (AMD EPYC).", "Together these used 75 vCPU-minutes."]}}